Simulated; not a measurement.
{"formula": "Zr12IrIn3", "space_group": "P4/mmm", "property": "optical response and colour of a metal", "method": {"name": "r²SCAN", "program": "dft", "known_error": "In our tests on 21 metals, its reflectance near 633 nm missed the measured one by 4 percentage points in the median, but by 19 to 28 in copper, TiN and AuAl₂, and in an earlier test by 38 in VN."}, "notes": ["The spectrum is that of independent particles, without local fields or spin–orbit coupling. The free electrons' damping isn't calculated, but taken as 0.1 eV. The transitions between bands are smeared by 0.1 eV, and their lifetimes, which would smooth peaks and dips, are left out.", "A reflectance is a flat surface's at normal incidence, and the colour is that of its mirror reflection in daylight. They and ε are means over polarisations. The film is free-standing and has that mean ε, and the sunlight is AM1.5G. The sphere is far smaller than the wavelength, and a value for a range is a mean over photon energy.", "The lowest plasmon is taken as the first energy at which ε₁ rises through zero with an ε₂ under 2, or under 5 if that zero is sharp. The strongest peak of energy loss can lie far higher. Over 8 eV ε₁ often grazes zero, so the plasmon can be many eV wide, and another zero could have counted. Its energy hasn't been tested against measurement."], "values": {"unscreened_plasma_energy_of_free_electrons_eV": 2.53, "least_unscreened_plasma_energy_over_polarisations_eV": 2.18, "polarisation_of_plasmon_and_onset": "across c", "lowest_plasmon_eV": 15.71, "interband_onset_eV": null, "reflectance_percent": {"450 nm": 54, "550 nm": 59, "633 nm": 61, "650 nm": 61}, "permittivity_at_633_nm": {"ε1": -5.7, "ε2": 23}, "interband_ε2": {"0.5 eV": 102, "0.75 eV": 67, "1 eV": 51, "1.25 eV": 38, "1.5 eV": 29, "2 eV": 23, "3 eV": 13, "5 eV": 8.4}, "plasmonic_quality_−ε1/ε2_at_633_nm": 0.25, "colour_CIELAB": {"L*": 81, "a*": 0, "b*": 4, "C*": 4}, "sunlight_absorbed_by_an_opaque_piece_percent": 37, "daylight_through_a_10_nm_film_percent": 22, "width_of_hyperbolic_range_eV": 0.0, "absorption_of_a_small_sphere_in_water_um2_per_um3": {"400 to 700 nm": 16, "700 to 1350 nm": 4.2}, "mean_interband_ε2_from_800_to_2500_nm": 54}, "structure": {"cell": {"a": 4.515, "c": 17.067}, "sites": [["Zr", "1a", 0, 0, 0], ["Zr", "1b", 0, 0, 0.5], ["Zr", "2g", 0, 0, 0.2395], ["Zr", "4i", 0, 0.5, 0.109], ["Zr", "4i", 0, 0.5, 0.3716], ["Ir", "1c", 0.5, 0.5, 0], ["In", "1d", 0.5, 0.5, 0.5], ["In", "2h", 0.5, 0.5, 0.2414]], "relaxed_in": "r²SCAN", "starting_structure": "a calculated one from the Alexandria database"}, "ground_state": {"method": "r²SCAN", "program": "dft", "energy_above_hull_meV_per_atom": 75, "magnetic_order": "none"}, "notes_on_the_results": {"notes": ["The free electrons' plasma energy is 2.53 eV (2.7 across c and 2.2 along c). The plasmon is given for light polarised across c, where the crystal conducts best. That polarisation's ε₁ first rises through zero at 6.11 eV, but with an ε₂ of 6.7 that is too damped to count as a plasmon. The lowest zero that is sharp, or has little loss, is the plasmon at 15.71 eV.", "Up to 8 eV, the mean ε₂ of the transitions between bands has a local peak of 8.2 at 6.8 eV. For light polarised across c, the ε₂ of the transitions between bands is already over 1 at 0.3 eV, the lowest energy that is looked at, so no onset is given. A clear window, in which it stays under 1 just above the plasmon, is looked for only where the plasmon lies under 5 eV.", "The absorption of a small sphere of it in water has no strong, clear peak between 0.5 and 5 eV, but rises to 61 μm² per μm³ by 5 eV. The sphere's plasmon needs ε₁ near −3.5 and a small ε₂.", "From 3.43 eV to 3.56 eV, ε₁ is negative for one polarisation and positive for another. But to count as hyperbolic it has to be larger in size than ε₂ in both, and no such range is 0.05 eV wide. Within that stretch it comes nearest at 3.48 eV, where ε is −0.58 + 11i across c and 0.51 + 12i along c."]}, "run_times": {"this_property": ["r²SCAN single point with independent-particle optics (16 atoms, 196 k-points, 98-point k-mesh for the optics, 265 bands, k·p interpolation between the k-points): 2.6 min on 4 vCPUs (AMD EPYC)."]}}